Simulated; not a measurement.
{"material": "amorphous Si₆₀C₄₀ at 2.569 g/cm³", "family": "covalent amorphous films", "design": {"base": "Si", "second": "C", "second_percent": 40, "third": null, "third_percent": 0, "fourth": null, "fourth_percent": 0, "packing": 102}, "nominal_atomic_percent": {"C": 40.0, "Si": 60.0}, "method": "One cell of this glass, which learned potentials quenched from the melt and DFT then relaxed. One cell's values scatter about the glass's. Springs hindered gas molecules from forming while it was hot, and where there is Si they also hinder any O from bonding to C or H. The density is an input. So fast a quench leaves far more dangling bonds than a real film has, and the composition may really crystallise or unmix. VASP then calculated the cells in r²SCAN+rVV10 at one k-point, without spin. A cell counts as relaxed if no force is over 0.15 eV/Å. A learned potential proposes how the ions follow a strain or a field, and directions in which it slides are pinned. That can leave one cell's modulus a fifth too high. The moduli are Voigt's averages, an upper bound. Neighbours are counted within 0.4 Å of the sum of their covalent radii but not across four-membered rings, and their means are over the atoms other than hydrogen. The mean bond length averages each kind of bond's median, and leaves out bonds to hydrogen. The formation energy is from the elements' crystals and molecules, whose runs had their own cutoff and k-meshes, with no correction. The electrons' responses are plain r²SCAN's. The spectrum is of independent electrons on a finer mesh, with the empty bands raised by HSE06's shift. The index is at 633 nm, from ε∞ in a finite field, with that spectrum's dispersion. A defect's absorption can pull a cell's index below √ε∞.", "check_against_measurements": {"summary": "Against measurements on deposited films, at their measured densities, this method's mean error, and its root-mean-square error in a change, were: Young's modulus 15% high and 31% (9 cases, and 4 with no value); index 31% high and 76% (10 cases, and 7 with no value); dielectric constant κ 4% low and 23% (13 cases, and 1 with no value). Over amorphous materials of all sorts, they were 1% high and 2% for 50 bond lengths, and 1% high and 13% for 53 coordination numbers. The index did no better than predicting no change. No formation energy or thermal conductivity was compared.", "properties": {"Young's modulus": {"bar": "missed, with an error in a change of 31%, against a bar of 22% and 143% for predicting no change", "least_change_taken_as_resolved": "37%"}, "dielectric constant κ": {"bar": "missed, with an error in a change of 23%, against a bar of 15% and 40% for predicting no change", "least_change_taken_as_resolved": "27%"}, "mean bond length": {"bar": "missed, with an error in a change of 2.7% among films, against a bar of 2% and 22% for predicting no change", "least_change_taken_as_resolved": "4%"}, "mean coordination number": {"bar": "missed, with an error in a change of 13% (15% among films), against a bar of 10% and 69% for predicting no change", "least_change_taken_as_resolved": "17%"}}, "failed": {"refractive index": "an error in a change of 76%, against a bar of 3.5% and 18% for predicting no change"}}, "atoms_in_the_cell": {"C": 40, "Si": 60}, "density_g_per_cm3": 2.569, "youngs_modulus_gpa": 198.228, "mean_coordination": 3.9, "mean_bond_length_angstrom": 2.011, "formation_energy_ev_per_atom": 0.224, "pressure_gpa": -5.063, "bulk_modulus_gpa": 106.936, "shear_modulus_gpa": 83.215, "failures": [], "structure_from_the_learned_potential": {"cubic_cell_side_angstrom": 11.186, "positions_angstrom": {"C": [[0.658, 7.187, 7.848], [0.044, 0.343, 5.633], [3.047, 0.371, 6.913], [4.59, 6.955, 3.784], [3.583, 9.95, 4.538], [6.142, 2.486, 0.667], [10.462, 5.78, 10.177], [8.754, 3.569, 0.836], [4.26, 3.372, 7.589], [3.261, 2.388, 10.429], [7.441, 0.708, 8.049], [10.343, 3.562, 8.082], [8.282, 0.631, 5.017], [10.072, 3.375, 4.838], [5.72, 5.82, 7.717], [10.979, 6.628, 5.066], [7.929, 8.431, 1.882], [7.513, 3.459, 6.567], [9.886, 1.21, 2.693], [8.423, 10.242, 10.151], [1.946, 4.718, 8.904], [9.209, 8.801, 5.071], [4.689, 4.696, 10.603], [7.96, 5.854, 4.555], [4.686, 8.54, 6.584], [8.875, 6.232, 7.424], [2.877, 5.905, 6.308], [6.247, 9.694, 4.229], [5.295, 4.577, 4.914], [6.472, 5.445, 1.919], [3.469, 7.43, 8.992], [4.404, 0.709, 2.665], [0.824, 1.037, 8.59], [7.712, 4.334, 9.593], [7.303, 2.899, 3.49], [7.202, 11.115, 1.872], [0.1, 2.659, 10.784], [1.6, 2.989, 6.094], [5.52, 1.44, 5.551], [4.608, 9.209, 1.781]], "Si": [[7.272, 1.538, 6.397], [4.384, 10.167, 0.119], [8.256, 4.002, 4.835], [1.48, 7.473, 1.865], [0.948, 6.163, 6.34], [7.208, 6.945, 7.828], [10.757, 9.798, 5.763], [4.156, 6.924, 7.393], [1.869, 6.668, 9.202], [0.348, 7.206, 10.948], [5.749, 4.289, 6.699], [10.293, 10.607, 2.156], [6.434, 9.482, 2.436], [3.95, 7.45, 2.049], [10.974, 6.553, 3.26], [5.033, 0.007, 4.386], [3.81, 2.514, 2.787], [9.176, 6.853, 5.532], [1.115, 8.908, 7.229], [5.7, 0.748, 1.21], [3.663, 5.457, 4.671], [8.427, 10.059, 0.848], [4.618, 8.287, 9.976], [7.16, 3.682, 1.834], [10.135, 6.973, 8.622], [6.249, 5.843, 3.818], [8.025, 1.134, 3.176], [4.214, 1.658, 6.85], [9.429, 8.541, 3.142], [0.234, 4.257, 9.579], [6.072, 5.239, 9.483], [4.813, 8.558, 4.728], [3.517, 3.822, 9.42], [11.085, 4.069, 3.292], [7.754, 9.972, 5.275], [10.077, 1.393, 4.656], [8.522, 0.944, 9.506], [2.08, 3.555, 4.181], [1.668, 1.606, 10.333], [3.332, 10.339, 2.762], [7.671, 6.749, 1.09], [2.08, 10.562, 10.955], [7.097, 10.316, 8.764], [7.647, 2.745, 10.701], [1.377, 1.142, 6.756], [6.452, 8.968, 7.051], [6.71, 7.391, 10.231], [0.777, 10.37, 9.02], [5.557, 2.889, 4.233], [3.169, 9.823, 6.338], [10.52, 1.956, 9.114], [10.336, 2.748, 1.395], [2.59, 4.214, 7.125], [10.043, 9.117, 9.742], [1.275, 9.825, 1.777], [8.613, 4.306, 7.9], [4.393, 3.092, 0.429], [5.163, 5.981, 0.632], [8.886, 5.138, 10.971], [11.136, 3.846, 6.361]]}}, "structure_relaxed_by_dft": {"cubic_cell_side_angstrom": 11.186, "positions_angstrom": {"C": [[0.68, 7.242, 7.906], [0.032, 0.365, 5.655], [3.033, 0.422, 6.871], [4.606, 6.946, 3.75], [3.594, 9.932, 4.517], [6.147, 2.468, 0.658], [10.451, 5.798, 10.185], [8.742, 3.549, 0.827], [4.229, 3.406, 7.557], [3.251, 2.357, 10.391], [7.397, 0.683, 8.053], [10.345, 3.616, 8.02], [8.282, 0.585, 5.02], [10.013, 3.296, 4.766], [5.721, 5.821, 7.749], [10.976, 6.261, 5.22], [7.964, 8.393, 1.917], [7.502, 3.454, 6.566], [9.877, 1.171, 2.675], [8.435, 10.246, 10.157], [1.95, 4.788, 8.901], [9.272, 8.725, 5.132], [4.666, 4.667, 10.599], [7.989, 5.824, 4.534], [4.709, 8.547, 6.571], [8.86, 6.225, 7.467], [2.916, 5.979, 6.304], [6.264, 9.665, 4.226], [5.297, 4.582, 4.908], [6.47, 5.423, 1.905], [3.486, 7.557, 9.01], [4.413, 0.712, 2.671], [0.806, 1.065, 8.581], [7.704, 4.316, 9.598], [7.276, 2.856, 3.483], [7.212, 11.088, 1.874], [0.074, 2.69, 10.737], [1.557, 3.12, 6.059], [5.52, 1.444, 5.545], [4.617, 9.203, 1.736]], "Si": [[7.249, 1.531, 6.396], [4.384, 10.26, 0.112], [8.22, 3.955, 4.808], [1.479, 7.424, 1.938], [1.134, 6.523, 6.324], [7.218, 6.949, 7.92], [10.762, 9.813, 5.816], [4.197, 6.954, 7.428], [1.899, 6.739, 9.253], [0.33, 7.213, 11.005], [5.742, 4.307, 6.69], [10.301, 10.564, 2.186], [6.452, 9.456, 2.434], [3.959, 7.449, 2.009], [10.978, 6.409, 3.34], [5.057, 11.179, 4.385], [3.791, 2.519, 2.767], [9.168, 6.764, 5.613], [1.158, 8.979, 7.277], [5.72, 0.75, 1.221], [3.683, 5.482, 4.648], [8.441, 10.053, 0.864], [4.698, 8.506, 9.86], [7.151, 3.651, 1.83], [10.123, 6.986, 8.639], [6.266, 5.827, 3.803], [8.005, 1.099, 3.173], [4.216, 1.692, 6.831], [9.462, 8.497, 3.193], [0.233, 4.295, 9.55], [6.062, 5.22, 9.506], [4.825, 8.545, 4.706], [3.481, 3.829, 9.431], [11.06, 3.993, 3.229], [7.786, 9.924, 5.272], [10.045, 1.343, 4.628], [8.52, 0.942, 9.483], [2.078, 3.592, 4.141], [1.634, 1.631, 10.318], [3.356, 10.324, 2.739], [7.681, 6.728, 1.115], [2.064, 10.608, 10.99], [7.015, 10.314, 8.81], [7.641, 2.717, 10.69], [1.364, 1.173, 6.771], [6.477, 8.955, 7.057], [6.691, 7.385, 10.273], [0.765, 10.419, 9.06], [5.535, 2.884, 4.219], [3.207, 9.866, 6.315], [10.496, 1.988, 9.066], [10.322, 2.718, 1.349], [2.588, 4.279, 7.133], [10.043, 9.14, 9.733], [1.279, 9.802, 1.795], [8.586, 4.312, 7.903], [4.4, 3.048, 0.386], [5.156, 5.944, 0.628], [8.873, 5.123, 10.968], [11.015, 3.779, 6.244]]}}, "run_times": ["melt and quenches on learned NEPs in LAMMPS, and an anneal on PET-MAD-S 1.6, 6 runs (100 atoms): 2,850 to 3,873 s each on 4 vCPUs (AMD EPYC, Intel Xeon).", "r²SCAN+rVV10 relaxation in VASP, 6 runs (100 atoms): 194 to 805 s each on 16 vCPUs (AMD EPYC, Intel Xeon).", "r²SCAN response to a field in VASP, 3 runs (100 atoms): 618 to 1,530 s each on 16 vCPUs (AMD EPYC, Intel Xeon).", "r²SCAN+rVV10 force constants in VASP, 3 runs (100 atoms): 358 to 576 s each on 16 vCPUs (AMD EPYC, Intel Xeon).", "r²SCAN+rVV10 elastic constants in VASP, 6 runs (100 atoms): 409 to 1,046 s each on 16 vCPUs (AMD EPYC, Intel Xeon).", "HSE06 levels in VASP, 4 runs (100 atoms): 73 to 770 s each on 16 vCPUs (AMD EPYC, Intel Xeon).", "r²SCAN optical spectrum in VASP, 4 runs (100 atoms): 283 to 611 s each on 16 vCPUs (AMD EPYC, Intel Xeon).", "r²SCAN response to a field in VASP, with no result: 75 s on 16 vCPUs (AMD EPYC)."]}